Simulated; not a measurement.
{"formula": "SrSc5Al3", "space_group": "P6_3/mcm", "property": "electric field gradients and quadrupole couplings", "method": {"name": "r²SCAN", "program": "dft", "known_error": "In our tests on 74 crystals, none a known magnet or with a U, 83 quadrupole couplings lay typically 10% from the measured ones, but small ones can be far off, and in four salts with nearly degenerate d orbitals Fe's Mössbauer splittings were mostly 1.6 to 3 times too large."}, "notes": ["The gradients are for atoms at rest. Vzz is the tensor's principal value of largest size. A coupling is the size of eQVzz/h, for the isotope's tabulated quadrupole moment Q (Stone, IAEA, INDC(NDS)-0833, 2021). A site's number counts its element's sites in the structure's order.", "The gradients are those of the magnetic state, whose order, uneven filling of the orbitals or slight distortion can give a site a gradient or an asymmetry that the structure's symmetry forbids. Where it makes a site's atoms differ, the largest is given. An NQR line leaves out the hyperfine field of that order, which would split it."], "caution": "Some of these results are doubtful; see the notes after them.", "structure": {"cell": {"a": 8.689, "c": 6.354}, "sites": [["Sc", "4d", "1/3", "2/3", 0], ["Sc", "6g", 0.3381, 0, 0.25], ["Sr", "2b", 0, 0, 0], ["Al", "6g", 0.6567, 0, 0.25]], "relaxed_in": "r²SCAN", "starting_structure": "a guess, made by putting other elements into a known structure and scaling its cell"}, "values": {"sites": {"Sc1": {"Vzz_1e21_V_per_m2": -1.58, "asymmetry": 0.0, "isotope": "45Sc", "quadrupole_coupling_size_MHz": 8.4, "highest_NQR_line_MHz": 1.8}, "Sc2": {"Vzz_1e21_V_per_m2": -1.02, "asymmetry": 0.4, "isotope": "45Sc", "quadrupole_coupling_size_MHz": 5.41, "highest_NQR_line_MHz": 1.14}, "Sr": {"Vzz_1e21_V_per_m2": 7.26, "asymmetry": 0.0, "isotope": "87Sr", "quadrupole_coupling_size_MHz": 53.5, "highest_NQR_line_MHz": 8.92}, "Al": {"Vzz_1e21_V_per_m2": -1.1, "asymmetry": 0.77, "Vzz_axis": "at right angles to c (towards a neighbouring Sc)", "isotope": "27Al", "quadrupole_coupling_size_MHz": 3.9, "highest_NQR_line_MHz": 1.07}}}, "ground_state": {"method": "r²SCAN", "program": "dft", "energy_above_hull_meV_per_atom": 148, "magnetic_order": "ferromagnetic", "kind_of_order_is_decided_in_this_method": false}, "notes_on_the_results": {"notes": ["By Löwdin's projections, Al's p orbital along the axis of Vzz holds 0.95 electrons, and the two across it 0.94 each on average. These counts move charge from anions to cations, so they compare only between sites with like neighbours, and to about 0.03 electron. In our tests an imbalance of under 0.2 electron followed the gradient poorly.", "At Sc1, Sc2 and Sr, a coarser mesh of k-points may change the gradient by up to a quarter, or by 0.04 × 10²¹ V/m² where it is small.", "The remaining notes are on the crystal's structure and ground state.", "The magnetic order is undecided, since the lowest states are too close to rank with confidence. DFT often gives a metal weak moments that the real one lacks, so this one's may not be real."]}, "run_times": {"this_property": ["r²SCAN single point with electric field gradients, 2 runs (18 atoms, spin-polarised): 40 s (288 k-points) and 1.8 min (640 k-points) on 16 vCPUs (AMD EPYC).", "r²SCAN single point (18 atoms, 288 k-points, spin-polarised): 59 s on 16 vCPUs (AMD EPYC).", "Together these used 55 vCPU-minutes."]}}